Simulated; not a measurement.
{"formula": "CsNaMn2Br6", "space_group": "C2/c", "property": "Bader charges", "method": {"name": "r²SCAN+U+rVV10 (U = 1.7 eV on Mn), with Bader's analysis of the density", "program": "our DFT code", "known_error": "In our tests on over 100 crystals, our DFT code's and VASP's mean charges of an element differed by 0.01 e in the median, and by about 0.3 e at most, in perchlorates, where our DFT code's match a calculation with all the electrons."}, "notes": ["A Bader charge is not an oxidation state: in a salt it's usually smaller, and in an alloy it also counts how the atoms share the space.", "Our own script averages the atoms' charges, and gives any maximum of the density on a bond between two like atoms of a non-metal or metalloid to those atoms.", "The remaining notes are on the crystal's structure and ground state.", "In our tests on five chlorides and bromides, the gap in r²SCAN with a U was up to 1.5 eV too narrow.", "r²SCAN+U+rVV10 can choose the wrong magnetic order, or give one to a crystal that really has none."], "structure": {"cell": {"a": 14.356, "b": 12.91, "c": 7.641, "beta": 106.28}, "sites": [["Cs", "4e", 0, 0.1919, 0.25], ["Na", "4e", 0, 0.5978, 0.25], ["Mn", "8f", 0.2167, 0.0959, 0.7721], ["Br", "8f", 0.1054, 0.423, 0.1357], ["Br", "8f", 0.1339, 0.0284, 0.0073], ["Br", "8f", 0.1592, 0.2744, 0.6858]], "relaxed_in": "r²SCAN+U+rVV10 (U = 1.7 eV on Mn)", "starting_structure": "a calculated one from the Alexandria database"}, "values": {"mean_charges_e": {"Cs": 0.85, "Na": 0.88, "Mn": 1.32, "Br": -0.73}, "mean_basin_volumes_Å3": {"Cs": 38.6, "Na": 9.9, "Mn": 15.2, "Br": 42.9}}, "ground_state": {"method": "r²SCAN+U+rVV10", "program": "our DFT code", "energy_above_hull_meV_per_atom": 74, "magnetic_order": "antiferromagnetic"}, "run_times": {"this_property": ["Our DFT code, r²SCAN+U+rVV10 single point with Bader charges (20 atoms, 60 k-points, spin-polarised): 1.8 min on 16 vCPUs (Intel Xeon)."]}}